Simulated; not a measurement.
{"formula": "Ga2TaSbO8", "space_group": "Cmmm", "property": "elastic stiffness", "method": {"name": "r²SCAN, from the stresses under strains of about 1% with the atoms relaxed, at 0 K", "program": "dft", "known_error": "In our tests of r²SCAN on semiconductors and insulators without moments, the bulk modulus was typically 6% from the measured one (167 crystals), and the shear modulus 4%, mostly too high (57)."}, "notes": ["The constants are the independent ones, in Voigt's notation, with x along a and y in the plane of a and b.", "The first three moduli are a polycrystal's, as Hill's means of Reuss's and Voigt's bounds, and they give the sound speeds and the Debye temperature. The hydrostatic bulk modulus is a single crystal's, in the limit of zero pressure. The minimum conductivity is Cahill's estimate of what vibrations alone would carry in the same solid fully disordered, at high temperature, and isn't the crystal's.", "An elastically stable crystal can still have unstable vibrations.", "The values leave out spin–orbit coupling.", "The remaining notes are on the crystal's structure and ground state.", "The gap in r²SCAN is typically 20 to 30% too narrow, by our tests."], "values": {"bulk_modulus_GPa": 218, "shear_modulus_GPa": 110, "young_modulus_GPa": 283, "poisson_ratio": 0.28, "elastically_stable": true, "elastic_constants_GPa": {"C11": 569, "C12": 33.1, "C13": 116, "C22": 314, "C23": 185, "C33": 485, "C44": 120, "C55": 101, "C66": 52.1}, "density_g_per_cm3": 7.29, "hydrostatic_bulk_modulus_GPa": 209, "bulk_modulus_bounds_GPa": [209, 226], "shear_modulus_bounds_GPa": [96.8, 124], "universal_anisotropy_index": 1.5, "bulk_over_shear_modulus": 1.97, "young_moduli_along_x_y_z_GPa": [541, 244, 360], "linear_compressibilities_along_x_y_z_per_TPa": [1.46, 2.61, 0.72], "longitudinal_sound_speed_km_per_s": 7.07, "transverse_sound_speed_km_per_s": 3.89, "mean_sound_speed_km_per_s": 4.33, "debye_temperature_K": 583, "minimum_lattice_thermal_conductivity_W_per_m_K": 1.7}, "structure": {"cell": {"a": 6.42, "b": 6.611, "c": 6.118}, "sites": [["Ga", "4k", 0, 0, 0.2489], ["Ta", "2b", 0.5, 0, 0], ["Sb", "2c", 0.5, 0, 0.5], ["O", "4g", 0.1947, 0, 0], ["O", "4h", 0.195, 0, 0.5], ["O", "8n", 0, 0.3047, 0.2494]], "relaxed_in": "r²SCAN", "starting_structure": "a calculated one from the Alexandria database"}, "ground_state": {"method": "r²SCAN", "program": "dft", "energy_above_hull_meV_per_atom": 43, "magnetic_order": "none"}, "run_times": {"this_property": ["r²SCAN relaxation in a fixed cell for the elastic constants, 6 runs (12 atoms, 150 k-points, 4 steps): 6 to 13 s each on 16 vCPUs (AMD EPYC), summing to 61 s.", "r²SCAN relaxation in a fixed cell for the elastic constants (12 atoms, 150 k-points, 1 step): 10 s on 4 vCPUs (AMD EPYC).", "Together these used 17 vCPU-minutes."]}}